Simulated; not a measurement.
{"formula": "VIr", "space_group": "Cmmm", "property": "relaxed structure and ground state", "method": {"name": "SCAN", "program": "VASP 6.6.1", "in_general": "The crystal is relaxed with density functional theory in VASP, a plane-wave PAW code, using SCAN, a meta-GGA functional, with spin. DFT starts from a learned potential's guess (PET-MAD or PET-OMat) where that lies near the starting structure, and from the starting structure too where the guess goes far. A few collinear magnetic orders are tried wherever a moment survives, and the relaxation keeps the starting symmetry unless such an order lowers it. All this is at 0 K, for perfectly ordered crystals, without zero-point energy, spin–orbit coupling, a Hubbard U or long-range dispersion forces. VASP gives the energies, forces and stresses, and our own optimiser moves the atoms and the cell, with the stress corrected for the finite cutoff."}, "values": {"volume_Å3_per_atom": 13.34, "density_g_per_cm3": 15.14, "formation_energy_eV_per_atom": -0.724, "band_gap_eV": 0.0, "magnetic_order": "none"}, "structure": {"cell": {"a": 5.702, "b": 6.685, "c": 2.799}, "sites": [["V", "4g", 0.2035, 0, 0], ["Ir", "4j", 0, 0.283, 0.5]], "relaxed_in": "SCAN", "starting_structure": "a measured one from the Crystallography Open Database", "before_relaxation": {"space_group": "Cmmm", "cell": {"a": 5.791, "b": 6.756, "c": 2.796}, "sites": [["V", "4g", 0.22, 0, 0], ["Ir", "4j", 0, 0.28, 0.5]]}}, "measured": ["Measured at an unlisted temperature: a = 5.791 Å, b = 6.756 Å and c = 2.796 Å (Giessen and Grant, Acta Crystallographica 18, 1080, 1965; COD 2310206). The relaxed volume is 2.5% smaller. In the measured cell, the relaxed fractional coordinates put every atom within 0.10 Å of its measured place."], "notes_on_the_results": {"notes": ["Relaxed VIr: space group Cmmm, 4 atoms in the primitive cell, 13.34 Å³ per atom, 15.14 g/cm³", "Neighbours: V has 3 V (1 at 2.32 and 2 at 2.80 Å) and 8 Ir (4 at 2.62 and 4 at 2.63 Å). Ir has 8 V (4 at 2.62 and 4 at 2.63 Å) and 5 Ir (2 at 2.80, 2 at 2.89 and 1 at 2.90 Å).", "Formation energy: −0.724 eV per atom, from bcc V (space group Im-3m, ferromagnetic in SCAN, unlike the real metal) and fcc Ir (space group Fm-3m).", "Magnetism: no moments. No lower state came from starting with parallel or opposed spins.", "Band gap (SCAN): none, so it is a metal. The density of states at the Fermi level, averaged over about 0.1 eV, is 0.41 per eV per atom."]}, "run_times": {"this_calculation": ["VASP, SCAN single point, 10 runs (light settings): from 2.1 min (4 atoms, 432 k-points) to 1.8 h (8 atoms, 216 k-points, spin-polarised) on 4 vCPUs (AMD EPYC), summing to 6.4 h.", "The learned potential PET-OMat, finite-difference Hessian to precondition DFT's relaxation, 2 runs (4 atoms): 12 to 13 s each on 4 vCPUs.", "VASP, SCAN relaxation, 2 runs (4 atoms): 3.9 min (350 k-points, 4 steps) and 9.6 min (2,016 k-points, 3 steps) on 16 vCPUs (AMD EPYC).", "VASP, SCAN single point with band energies (4 atoms, 784 k-points, bands at 347 k-points): 3.6 min on 16 vCPUs (Intel Xeon).", "Together these used 30 vCPU-hours."]}}